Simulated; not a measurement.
{"formula": "WMo2O6", "space_group": "P4_2/mnm", "property": "electronic permittivity and Born charges", "method": {"name": "HSE06 perturbation theory, with the ions held, on the structure from r²SCAN+U (U = 3 eV on W and 2.7 eV on Mo), in its magnetic order", "program": "dft", "known_error": "In our tests of HSE06 on 15 magnetic insulators, beside four in which it gave no value or didn't finish, the electronic permittivity was typically 6% from the measured one, and no crystal's mean error was much over 10%, except in two compounds of Eu, whose values were 20 and 51% too high, but no tested crystal had a moment on a 4d or 5d metal."}, "notes": ["The indices and the reflectance, at normal incidence, hold well below the gap and above the vibrations, and the polarisability is by Clausius and Mossotti's relation. A single permittivity is a mean over directions, and the single index and the reflectance follow from the mean electronic permittivity. The principal indices are listed lowest first, and the birefringence is their spread.", "Tensors have x along a and y in the plane of a and b, and a Born tensor is that of the atom at its site's listed position, with a row for each direction of the field. An element's sites are numbered in the structure's order.", "The structure's stability wasn't tested in HSE06.", "The values leave out spin–orbit coupling.", "The remaining notes are on the crystal's structure and ground state.", "The gap in r²SCAN+U may be too narrow, but a U on Mo or W can also open a gap in a crystal that is really a metal.", "r²SCAN+U can choose the wrong magnetic order, or give one to a crystal that really has none."], "caution": "The crystal's structure or ground state is in some doubt; see the notes after the results.", "values": {"electronic_permittivity": 7.73, "refractive_index": 2.78, "principal_refractive_indices": [2.764, 2.764, 2.812], "birefringence": 0.048, "reflectance_below_the_gap": 0.222, "electronic_polarisability_Å3_per_formula_unit": 17.6, "electronic_permittivity_tensor": [[7.64, 0, 0], [0, 7.64, 0], [0, 0, 7.91]], "born_charges_e": [{"site": "W", "mean": 8.86, "tensor": [[8.37, 1.06, 0], [1.06, 8.37, 0], [0, 0, 9.85]]}, {"site": "Mo", "mean": 3.5, "tensor": [[3.18, 0.54, 0], [0.54, 3.18, 0], [0, 0, 4.14]]}, {"site": "O1", "mean": -2.58, "tensor": [[-2.95, -1.95, 0], [-1.95, -2.95, 0], [0, 0, -1.85]]}, {"site": "O2", "mean": -2.67, "tensor": [[-2.21, -1.22, -0.89], [-1.22, -2.21, -0.89], [-0.13, -0.13, -3.61]]}]}, "structure": {"cell": {"a": 4.776, "c": 9.368}, "sites": [["W", "2a", 0, 0, 0], ["Mo", "4e", 0, 0, 0.3359], ["O", "4f", 0.2873, 0.2873, 0], ["O", "8j", 0.3106, 0.3106, 0.3477]], "relaxed_in": "r²SCAN+U (U = 3 eV on W and 2.7 eV on Mo)", "starting_structure": "a calculated one from the Alexandria database"}, "ground_state": {"method": "r²SCAN+U", "program": "dft", "energy_above_hull_meV_per_atom": 0, "magnetic_order": "antiferromagnetic"}, "notes_on_the_results": {"notes": ["The remaining notes are on the crystal's structure and ground state.", "A U works against bonds between atoms of Mo or W, and favours moments in their place: in our tests with r²SCAN, it removed the pairs of MoO₂'s measured structure, and took the real La₂Mo₂O₇ from 9 to 67 meV per atom above the hull. Here such atoms have moments and lie near enough to bond, so those moments, the structure and any gap may be false, and the crystal may seem more stable than it is."]}, "run_times": {"this_property": ["HSE06 single point (18 atoms, 18 k-points, spin-polarised): 30 s on 16 vCPUs (AMD EPYC).", "HSE06 DFPT permittivity and Born charges with their ground state (18 atoms, 18 k-points, spin-polarised): 14 min on 16 vCPUs (AMD EPYC).", "HSE06 DFPT permittivity and Born charges with their ground state (18 atoms, 72 k-points, spin-polarised): 21 min on 32 vCPUs (AMD EPYC).", "PBEsol+U single point, 2 runs (18 atoms, spin-polarised): 19 s (75 k-points) and 42 s (192 k-points) on 4 vCPUs (AMD EPYC).", "PBEsol+U single point with band energies (18 atoms, 192 k-points, bands at 46 k-points, spin-polarised): 20 s on 16 vCPUs (AMD EPYC).", "PBEsol+U single point with band energies, 3 runs (18 atoms, 192 k-points, spin-polarised): from 40 s (bands at 7 k-points) to 49 s (bands at 22 k-points) on 4 vCPUs (AMD EPYC), summing to 2.3 min.", "PBEsol+U DFPT permittivity and Born charges with their ground state (18 atoms, 18 k-points, spin-polarised): 93 s on 4 vCPUs (AMD EPYC).", "PBEsol+U DFPT permittivity and Born charges with their ground state (18 atoms, 64 k-points, 240-point k-mesh for the field's response in a reduced basis, spin-polarised): 3.4 min on 16 vCPUs (AMD EPYC).", "Together these used 16 vCPU-hours."]}}